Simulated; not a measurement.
{"formula": "Cr4InGaN2", "space_group": "P-6m2", "property": "magnetic moments under pressure", "method": {"name": "r²SCAN, from cells of slightly less and more volume with the shape and atoms relaxed, at 0 K", "program": "dft", "known_error": "In our tests of r²SCAN on three strongly magnetic metals, the net moment's fall with pressure was within 12% of the measured one in two of them, but three times too small in YFe₂, and in 29 crystals whose d ln m/d ln V was 1 or more, another meta-GGA found no magnetic order in half, and typically differed by a factor of two in the rest."}, "notes": ["r²SCAN can give V, Cr or Mn moments that are too large, or that the real metal lacks, and may then make it far too soft. In one test, on ten metals in which a third or more of the atoms were of those elements and had at least 1 μB, three bulk moduli were 24 to 43% below the measured ones, and the rest within 18%.", "The remaining notes are on the crystal's structure and ground state.", "r²SCAN can give a metal moments that are too large, or that the real one lacks, and can choose the wrong order.", "r²SCAN's large moments on Cr made several metals' volumes over 5% too large in our tests."], "caution": "The crystal's structure or ground state is in some doubt; see the notes after the results.", "structure": {"cell": {"a": 2.942, "c": 13.347}, "sites": [["Cr", "2g", 0, 0, 0.3453], ["Cr", "2h", "1/3", "2/3", 0.1736], ["In", "1a", 0, 0, 0], ["Ga", "1d", "1/3", "2/3", 0.5], ["N", "2i", "2/3", "1/3", 0.2629]], "relaxed_in": "r²SCAN", "starting_structure": "a calculated one from the Open Quantum Materials Database"}, "values": {"log_moment_slope_with_log_volume": 0.92, "hydrostatic_bulk_modulus_GPa": 137}, "ground_state": {"method": "r²SCAN", "program": "dft", "energy_above_hull_meV_per_atom": 84, "magnetic_order": "antiferromagnetic"}, "notes_on_the_results": {"notes": ["With 2% less and more volume (steps of 0.02 in ln V), and the shape and atoms relaxed, in the same magnetic order, the pressure changes by +2.87 and −2.60 GPa, which is a bulk modulus of 137 GPa. Each 1% of volume changes a by 0.35% and c by 0.31%.", "The integral of the spin density's size, which is 1.49 μB per atom, changes by −1.85% when squeezed and by +1.83% when stretched, so d ln m/d ln V is 0.92.", "The remaining notes are on the crystal's structure and ground state.", "In its magnetic order, a distortion strains the crystal by up to 2.4% and shifts atoms by up to 0.08 Å, which is averaged out in the structure that is given."]}, "run_times": {"this_property": ["r²SCAN relaxation in a fixed cell, 6 runs (16 atoms, 432 k-points, spin-polarised): from 49 s (2 steps) to 87 s (4 steps) on 16 vCPUs (Intel Xeon), summing to 6.9 min."]}}